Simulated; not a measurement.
{"formula": "La2MgMnO6", "space_group": "R-3", "property": "magnetic ordering temperature, exchange couplings and magnons", "method": {"name": "r²SCAN+U (U = 1.7 eV on Mn) fit to collinear orders' energies, with a classical Monte Carlo", "program": "The DFT code and UppASD 6.0.2", "known_error": "On oxides and fluorides with a U it was mostly too low, and came within a quarter of the measured ordering temperature for 7 of 9 in our first test but only 1 of 11 in a second, where it gave 0.1 to 2 times the measured one, and it was far too high for a ferromagnetic iodide."}, "notes": ["These values belong to the calculated collinear order, which may well not be the real one, and another order would have others.", "The couplings are from the energies of collinear orders, with the relaxed crystal held. 12 runs were made, in cells of up to 40 atoms. The k-meshes have 20 to 49 points.", "The model leaves out anisotropy, which can hold a collinear order against a small gain.", "The Curie–Weiss temperature is much rougher than an ordering temperature, and can have the wrong sign where couplings compete.", "A coupling's neighbours are the number of such pairs that an atom of its first site has, on average.", "With the same couplings, quantum spins S would have mean-field and Curie–Weiss temperatures (S + 1)/S times as large as these classical ones.", "With a U the couplings and magnons may still be too strong. Classical spins order too low, which can hide that in the temperature.", "The remaining notes are on the crystal's structure and ground state.", "In our tests on oxides, the gap in r²SCAN with a U missed measured ones by 0.5 eV on average, and was about as often too wide as too narrow.", "r²SCAN+U can choose the wrong magnetic order, or give one to a crystal that really has none."], "caution": "Some of these results are doubtful; see the notes after them.", "values": {"neel_temperature_K": null, "mean_field_temperature_K": null, "curie_weiss_temperature_K": -21, "model_keeps_the_order": false, "magnon_bandwidth_meV": null, "mean_spins_with_what_they_induce_μB": {"Mn": 3.0}, "chief_couplings": [{"pair": "Mn–Mn", "distance_Å": 5.45, "neighbours": 6, "spins": "67% opposed", "J_meV": -0.55}, {"pair": "Mn–Mn", "distance_Å": 5.52, "neighbours": 6, "spins": "67% opposed", "J_meV": -0.36}]}, "structure": {"cell": {"a": 5.517, "c": 13.283}, "sites": [["La", "6c", 0, 0, 0.2505], ["Mg", "3a", 0, 0, 0], ["Mn", "3b", 0, 0, 0.5], ["O", "18f", 0.0138, 0.4483, 0.2479]], "relaxed_in": "r²SCAN+U (U = 1.7 eV on Mn)", "starting_structure": "a calculated one from the Materials Project"}, "ground_state": {"method": "r²SCAN+U", "program": "dft", "energy_above_hull_meV_per_atom": 0, "magnetic_order": "antiferromagnetic"}, "notes_on_the_results": {"notes": ["They are fitted to E = −Σ J e·e over pairs of unit vectors, so a positive J favours parallel spins. There are 3 couplings, out to 7.8 Å, which take in those of longer bonds. Of the couplings, 1 is too small to tell from none, and taken as none. The fit misses the energies by 0.01 meV per spin, where those energies span 3.7 meV per spin.", "All of one atom's couplings add up to: Mn +1.84 meV. In such a sum each counts as positive where it favours this order. In the model, parallel spins lie 3.7 meV per spin above this order, with the structure held.", "Cooled in UppASD, the model ends in a spiral or canted state, 0.05 meV per spin below this order. That gain is 5.1% of the cooled state's energy. In that state the Mn–Mn pairs at 5.45 Å that are parallel in this order have a mean cosine of −1.00, and the Mn–Mn pairs at 5.52 Å that are opposed in this order have a mean cosine of +0.26.", "In a classical Monte Carlo (UppASD) the cooled state orders at 2.4 K, against 7.5 K in mean field. Since that state isn't the collinear order that was calculated, neither of its temperatures is given as a value. In one direction the order has next to no stiffness, so the Monte Carlo's figure depends much on the shape of the sample that was simulated, and isn't given as a value."]}, "run_times": {"this_property": ["r²SCAN+U single point, 10 runs (spin-polarised): from 10 s (20 atoms, 36 k-points) to 42 s (40 atoms, 24 k-points) on 16 vCPUs (AMD EPYC), summing to 4.4 min.", "r²SCAN+U single point, 2 runs (20 atoms, 49 k-points, spin-polarised): 18 to 23 s each on 4 vCPUs (AMD EPYC).", "UppASD, classical Heisenberg Monte Carlo temperature scan with the model's ground state (2 spins and 12 couplings per cell, supercells of some thousands of spins): 23 s on 16 vCPUs (Intel Xeon).", "Together these used 80 vCPU-minutes."]}}